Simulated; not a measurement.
{"material": "amorphous ZrO₂", "defect": "Pd in place of Zr", "method": "These results are calculated by density functional theory, in the hybrid HSE06 unless a key names another functional. The film is modelled by 6 periodic cells, with no surface, which were chosen from 12 for a low energy and a wide gap. First the learned potential PET-MAD-S 1.6 quenched them from the melt at about 70 K/ps, with springs to keep hot anions from pairing. r²SCAN then aged each by keeping whichever of over 100 local disturbances lowered it, and r²SCAN+rVV10 relaxed it to zero stress. Plain r²SCAN then relaxed its atoms once more. Each site is a random Zr atom of a cell. The film only relaxes about the defect, and isn't melted or annealed with it, so an impurity that was there during growth may be bonded otherwise. Our plane-wave PAW DFT code relaxed each charge at fixed volume and spin, first in r²SCAN (500 eV) from distorted starts and from the neighbouring charges' structures, and then in HSE06 (450 eV) from the best of those, at Γ. Spin–orbit coupling and zero-point motion are left out. Charged cells have Kumagai and Oba's correction, and vertical levels that of Gake et al., both in our own code, with the film's dielectric constants from perturbation theory in r²SCAN, at Γ in one to three of its cells.", "known_error": "In our tests, mostly on vacancies, H and main-group guests in oxides and nitrides, a site's thermodynamic level in HSE06 moved by 0.05 eV in VASP at the same structures (root mean square), by 0.2 in a cell four times as large, and by 0.2 with 60% more starts, which moved a mean of six sites by 0.1. Most hardly moved, and a few by 1 eV or more. Those starts moved HSE06's vertical levels by 0.4 eV, and formation energies in both HSE06 and r²SCAN by 0.2, apart from two sites in Si₃N₄. Where we compared them, HSE06's gaps of such cells lay from about 1.5 eV under measured ones (SiO₂ and AlN) to about 1 over (Nb₂O₅), so whether a level near an edge is in a real film's gap isn't settled.", "check_against_measurements": "In HSE06, eleven vertical levels in amorphous oxides were 0.9 eV from measured absorption, photoemission and detrapping energies (root mean square), which misses our bar of 0.6, though an absorption also has the attraction that these leave out. The error in a change was 1.2 eV, against 2.1 for predicting none. HSE06's thermodynamic levels in two silicate glasses failed against redox potentials in melts: under 80% of pairs were in order, and changes were worse than predicting none. A melt compensates each charge and these cells don't, and the errors follow the defect's charge, by about 1 eV for each unit.", "definitions": "A level is the Fermi level at which two relaxed charges are equal in energy, whatever barrier lies between them. A vertical level keeps the atoms of its first charge, and has no attraction between electron and hole. Each method's edges are its own highest filled and lowest empty levels of the same cell with nothing added. They can be tail states, and they and the film's own traps can lie on the miscoordinated atoms that a fast quench leaves. U is the level at which a charge gains an electron less that at which it loses one. It is given only at sites where every carrier is on or beside the defect, and the spin on the Pd changes in both steps with no bond between anions made or broken, so its mean needn't be the difference of the mean levels. A carrier counts as spread if under about half of it lies in a sphere of 15 atoms' volume. So small a cell can't hold a shallow, hydrogen-like state. A state with no unpaired electron is spin-restricted. Each method has its own state of each charge, which is the lowest that it found, except that one with a spread carrier has to be 0.7 eV lower to count, and one with a carrier trapped elsewhere 0.5 eV. Charges that weren't tried can be lower, as the film itself can trap further carriers. A bond is any contact within 0.45 Å of the covalent radii's sum that no third atom bridges at over 80°. Formation energies have the Fermi level at the method's own valence edge, and exchange atoms with fcc Pd and ω-Zr. They leave out what the glass itself gained, where undoing the defect shows a gain. If the Pd held all the change, its formal valence would be the charge plus 4. An atom's spin or share is that in its Voronoi cell.", "charges_tried": ["+1", "0", "−1", "−2", "−3", "−4"], "site": "3 of 6", "place_angstrom": [10.09, 10.6, 4.74], "bonds_of_the_Zr_that_was_there_in_r2scan": "O at 2.08, O at 2.08, O at 2.08, O at 2.13, O at 2.17, O at 2.19, O at 2.30 Å", "the_host_cells_atoms_by_number_of_bonds_in_r2scan": {"O": {"2": 2, "3": 44, "4": 26}, "Zr": {"5": 1, "6": 14, "7": 17, "8": 4}}, "structure_before_relaxing_made_from_the_r2scan_host": {"lattice_angstrom": [[10.934, -0.122, 0.162], [-0.114, 11.28, 0.072], [0.161, 0.07, 10.862]], "positions_angstrom": {"O1": [3.13, 9.31, 3.2], "O2": [2.6, 5.38, 9.8], "O3": [5.47, 4.79, 5.38], "O4": [10.8, 6.61, 10.31], "O5": [4.55, 7.03, 3.26], "O6": [2.62, 10.76, 8.12], "O7": [4.6, 0.75, 9.43], "O8": [3.43, 4.46, 2.07], "O9": [6.38, 7.21, 7.99], "O10": [10.29, 1.44, 11.53], "O11": [7.09, 6.42, 3.68], "O12": [6.81, 1.28, 4.74], "O13": [9.45, -0.11, 6.65], "O14": [0.7, 9.49, 3.93], "O15": [7.52, 9.7, 7.96], "O16": [8.4, 7.69, 9.93], "O17": [2.09, 2.19, 8.44], "O18": [2.09, 0.56, 2.9], "O19": [9.95, 2.79, 7.47], "O20": [8.09, 10.7, 4.19], "O21": [4.83, 9.09, 8.9], "O22": [7.8, 10.85, 10.19], "O23": [1.36, 7.56, 6.01], "O24": [4.35, 2.72, 0.36], "O25": [3.5, 4.63, 7.32], "O26": [9.49, 7.07, 3.08], "O27": [10.01, 9.75, 10.71], "O28": [7.24, 2.45, 10.12], "O29": [2.85, 8.97, 0.73], "O30": [9.56, 6.37, 6.43], "O31": [8.59, 5.69, 1.14], "O32": [11.3, 3.45, 9.98], "O33": [6.01, 9.33, 2.89], "O34": [0.92, 5.54, 1.14], "O35": [10.4, 11.09, 2.65], "O36": [4.42, 11.37, 4.52], "O37": [10.81, 5.21, 4.39], "O38": [1.76, 3.09, 3.58], "O39": [4.76, 0.81, 1.92], "O40": [8.69, 3.93, 5.16], "O41": [4.44, 7.04, 6.27], "O42": [0.84, 10.7, 6.16], "O43": [-0.87, 3.77, 2.12], "O44": [10.79, 1.36, 4.8], "O45": [3.03, 5.32, 4.55], "O46": [4.48, 3.01, 3.83], "O47": [6.97, 3.86, 3.37], "O48": [7.43, 1.69, 7.17], "O49": [7.08, 4.29, 7.31], "O50": [3.61, 6.7, 0.73], "O51": [1.58, 7.08, 3.39], "O52": [0.49, 8.33, 1.2], "O53": [8.52, -2.15, 1.88], "O54": [2.6, 1.38, 5.91], "O55": [9.32, 8.7, 5.12], "O56": [7.27, 0.68, 1.59], "O57": [3.28, 9.25, 5.98], "O58": [-0.09, 0.63, 8.6], "O59": [2.0, -0.06, 10.96], "O60": [5.85, 5.12, 1.22], "O61": [8.75, 4.98, 9.45], "O62": [4.89, 2.57, 6.55], "O63": [2.16, 8.43, 9.18], "O64": [5.61, 5.13, 9.49], "O65": [1.75, 2.48, 11.95], "O66": [5.15, 10.12, 0.27], "O67": [11.18, 5.35, 8.0], "O68": [6.61, 9.12, 5.47], "O69": [5.36, 10.92, 7.0], "O70": [6.27, 7.72, 11.27], "O71": [10.48, 8.63, 8.12], "O72": [1.26, 3.57, 6.27], "Zr73": [6.75, 3.14, 5.47], "Zr74": [9.7, 6.71, 8.46], "Zr75": [8.11, 3.04, 8.47], "Zr76": [9.52, 7.8, 0.93], "Zr77": [0.22, 1.96, 2.57], "Zr78": [1.01, 1.56, 10.16], "Zr79": [1.61, 5.07, 3.0], "Zr80": [6.15, 0.06, 3.25], "Zr81": [8.96, -0.27, 1.03], "Zr82": [0.53, 1.47, 6.7], "Zr83": [10.26, 4.59, 0.39], "Zr84": [1.49, 9.95, 1.99], "Zr85": [1.77, 4.26, 8.33], "Zr86": [3.31, 3.48, 5.48], "Zr87": [4.24, 4.82, 10.97], "Zr88": [5.41, 5.53, 7.36], "Zr89": [6.99, 5.89, -0.26], "Zr90": [7.69, 8.39, 3.82], "Zr91": [8.64, 5.02, 3.35], "Zr92": [4.13, 0.97, 7.46], "Zr93": [3.44, 10.21, 9.93], "Zr94": [5.26, 5.06, 3.3], "Zr95": [5.36, 8.72, 6.94], "Zr96": [4.59, 8.38, 1.72], "Zr97": [3.38, 2.28, 2.22], "Zr98": [1.96, 7.23, 10.82], "Zr99": [10.34, 4.45, 6.24], "Zr100": [7.32, 11.15, 6.26], "Zr101": [2.62, 10.86, 4.73], "Zr102": [10.79, 7.36, 4.73], "Zr103": [9.37, 10.25, 8.75], "Zr104": [3.12, 7.51, 4.69], "Zr105": [1.57, 9.12, 7.35], "Zr106": [6.62, 9.15, 9.83], "Zr107": [5.93, 1.19, 10.98], "Pd108": [10.09, 10.6, 4.74]}}, "gap_in_hse06_ev": 5.15, "gap_in_r2scan_ev": 3.99, "levels": [{"charges": "+1/0", "above_valence_edge_in_hse06_ev": 0.86, "below_conduction_edge_in_hse06_ev": 4.29, "above_valence_edge_in_r2scan_ev": 0.27, "notes_on_hse06": ["Here the spin changes on the atoms beside the Pd, and hardly on the Pd itself."]}, {"charges": "0/−1", "above_valence_edge_in_hse06_ev": 2.33, "below_conduction_edge_in_hse06_ev": 2.81, "above_valence_edge_in_r2scan_ev": 1.64}, {"charges": "−1/−2", "above_valence_edge_in_hse06_ev": 2.14, "below_conduction_edge_in_hse06_ev": 3.01, "above_valence_edge_in_r2scan_ev": 1.6}, {"charges": "−2/−3", "above_valence_edge_in_hse06_ev": 3.59, "below_conduction_edge_in_hse06_ev": 1.56, "above_valence_edge_in_r2scan_ev": 2.82}, {"charges": "−3/−4", "above_valence_edge_in_hse06_ev": 3.4, "below_conduction_edge_in_hse06_ev": 1.74, "above_valence_edge_in_r2scan_ev": 2.56}, {"charges": "0/−2", "above_valence_edge_in_hse06_ev": 2.24, "below_conduction_edge_in_hse06_ev": 2.91, "above_valence_edge_in_r2scan_ev": 1.62}, {"charges": "−2/−4", "above_valence_edge_in_hse06_ev": 3.49, "below_conduction_edge_in_hse06_ev": 1.65, "above_valence_edge_in_r2scan_ev": 2.69}], "vertical_levels": [{"from_charge": "+1", "to_charge": "0", "above_valence_edge_in_hse06_ev": 2.23, "below_conduction_edge_in_hse06_ev": 2.91}, {"from_charge": "0", "to_charge": "+1", "above_valence_edge_in_hse06_ev": -0.22, "below_conduction_edge_in_hse06_ev": 5.36, "notes_on_hse06": ["Here it lies within the valence band."]}, {"from_charge": "0", "to_charge": "−1", "above_valence_edge_in_hse06_ev": 3.86, "below_conduction_edge_in_hse06_ev": 1.29}, {"from_charge": "−1", "to_charge": "0", "above_valence_edge_in_hse06_ev": 0.84, "below_conduction_edge_in_hse06_ev": 4.3}, {"from_charge": "−1", "to_charge": "−2", "above_valence_edge_in_hse06_ev": 3.83, "below_conduction_edge_in_hse06_ev": 1.32}, {"from_charge": "−2", "to_charge": "−1", "above_valence_edge_in_hse06_ev": 0.47, "below_conduction_edge_in_hse06_ev": 4.68}, {"from_charge": "−2", "to_charge": "−3", "above_valence_edge_in_hse06_ev": 5.41, "below_conduction_edge_in_hse06_ev": -0.26, "notes_on_hse06": ["Here it lies within the conduction band."]}, {"from_charge": "−3", "to_charge": "−2", "above_valence_edge_in_hse06_ev": 1.93, "below_conduction_edge_in_hse06_ev": 3.22}, {"from_charge": "−3", "to_charge": "−4", "above_valence_edge_in_hse06_ev": 5.4, "below_conduction_edge_in_hse06_ev": -0.26, "notes_on_hse06": ["Here it lies within the conduction band."]}, {"from_charge": "−4", "to_charge": "−3", "above_valence_edge_in_hse06_ev": 2.09, "below_conduction_edge_in_hse06_ev": 3.06}], "u_by_charge_in_hse06_ev": {"−1": -0.2, "−2": 1.45, "−3": -0.18}, "states_in_hse06": [{"charge": "+1", "unpaired_electrons": 1, "carriers": "on or beside the defect", "lowest_of_the_charges_tried_at_fermi_levels": "below 0.86 eV", "formation_energy_in_r2scan_ev": 9.99, "correction_included_in_hse06_ev": 0.06, "bonds_of_the_added_Pd": "O at 1.94, O at 1.97, O at 1.97, O at 1.99, O at 2.01, O at 2.02 Å", "atoms_with_most_spin": [{"atom": "O20", "spin": 0.79, "from_the_added_atom_angstrom": 1.9, "bonds": "Pd at 1.94, Zr at 2.60, Zr at 2.79, Zr at 2.79 Å"}], "other_minima": [{"uncorrected_energy_over_this_in_hse06_ev": 0.32, "unpaired_electrons": 1}, {"uncorrected_energy_over_this_in_hse06_ev": 1.01, "unpaired_electrons": 3}, {"uncorrected_energy_over_this_in_hse06_ev": 1.36, "unpaired_electrons": 3}, {"uncorrected_energy_over_this_in_hse06_ev": 1.49, "unpaired_electrons": 3}], "unpaired_electrons_tried_in_either_method": [1, 3, 5], "starts": {"HSE06": 6, "r²SCAN": 24}, "largest_force_ev_per_angstrom": 0.018, "relaxed_positions_of_atoms_that_moved_over_0.15_angstrom": {"O6": [2.79, 10.66, 8.02], "O9": [6.47, 7.23, 7.68], "O10": [9.83, 0.91, 10.25], "O12": [7.08, 1.1, 4.71], "O13": [9.53, 0.07, 6.65], "O14": [0.35, 9.62, 3.65], "O15": [7.72, 9.78, 8.06], "O16": [8.31, 7.52, 9.91], "O20": [8.62, 10.79, 3.86], "O22": [7.52, 10.87, 10.31], "O27": [9.75, 9.56, 10.69], "O35": [10.58, 11.46, 1.87], "O42": [0.86, 10.6, 5.98], "O43": [-0.93, 3.64, 2.06], "O44": [10.92, 1.15, 4.77], "O58": [0.44, 0.23, 8.33], "O59": [2.06, -0.09, 10.82], "O62": [4.94, 2.47, 6.44], "O68": [6.68, 9.35, 5.41], "Zr84": [1.41, 10.08, 1.86], "Zr100": [7.37, 11.15, 6.44], "Zr103": [9.48, 10.48, 8.93], "Pd108": [10.15, 10.54, 5.03]}}, {"charge": "0", "unpaired_electrons": 0, "carriers": "on or beside the defect", "lowest_of_the_charges_tried_at_fermi_levels": "above 0.86 eV and below 2.24 eV", "formation_energy_in_r2scan_ev": 10.26, "bonds_of_the_added_Pd": "O at 1.95, O at 1.98, O at 1.99, O at 2.00, O at 2.00, O at 2.04 Å", "unpaired_electrons_tried_in_either_method": [0, 2, 4], "starts": {"HSE06": 1, "r²SCAN": 20}, "largest_force_ev_per_angstrom": 0.021, "relaxed_positions_of_atoms_that_moved_over_0.15_angstrom": {"O1": [2.97, 9.33, 3.24], "O6": [2.8, 10.67, 8.01], "O9": [6.41, 7.22, 7.79], "O10": [9.82, 0.92, 10.2], "O13": [9.55, 0.04, 6.67], "O14": [0.27, 9.57, 3.6], "O15": [7.71, 9.76, 8.03], "O16": [8.31, 7.51, 9.91], "O20": [8.34, 10.63, 4.22], "O22": [7.5, 10.88, 10.27], "O27": [9.75, 9.57, 10.64], "O35": [10.52, 11.45, 1.89], "O42": [0.91, 10.61, 5.95], "O43": [-0.94, 3.63, 2.04], "O44": [10.87, 1.15, 4.77], "O55": [9.36, 8.73, 5.35], "O58": [0.46, 0.2, 8.3], "O61": [8.76, 4.87, 9.58], "O65": [1.63, 2.39, 11.91], "Zr78": [0.9, 1.47, 10.07], "Zr84": [1.38, 10.06, 1.87], "Zr103": [9.45, 10.48, 8.87], "Pd108": [10.14, 10.49, 5.06]}}, {"charge": "−1", "unpaired_electrons": 1, "carriers": "on or beside the defect", "formation_energy_in_r2scan_ev": 11.89, "correction_included_in_hse06_ev": 0.09, "bonds_of_the_added_Pd": "O at 1.97, O at 2.01, O at 2.06, O at 2.06, O at 2.23, O at 2.37 Å", "atoms_with_most_spin": [{"atom": "Pd108", "spin": 0.62}, {"atom": "O20", "spin": 0.14, "from_the_added_atom_angstrom": 2.4, "bonds": "Zr at 2.16, Zr at 2.25, Zr at 2.27, Pd at 2.37 Å"}, {"atom": "O42", "spin": 0.13, "from_the_added_atom_angstrom": 2.2, "bonds": "Zr at 2.05, Zr at 2.19, Zr at 2.21, Pd at 2.23 Å"}], "other_minima": [{"uncorrected_energy_over_this_in_hse06_ev": 0.91, "unpaired_electrons": 3}], "unpaired_electrons_tried_in_either_method": [1, 3], "starts": {"HSE06": 2, "r²SCAN": 21}, "largest_force_ev_per_angstrom": 0.013, "relaxed_positions_of_atoms_that_moved_over_0.15_angstrom": {"O1": [2.96, 9.32, 3.27], "O6": [2.81, 10.69, 8.04], "O9": [6.48, 7.22, 7.68], "O10": [9.84, 0.9, 10.31], "O12": [7.09, 1.18, 4.78], "O13": [9.53, 0.05, 6.69], "O14": [0.25, 9.55, 3.57], "O15": [7.69, 9.78, 8.09], "O16": [8.31, 7.51, 9.91], "O20": [8.25, 10.57, 3.43], "O22": [7.58, 10.84, 10.35], "O23": [1.31, 7.75, 5.96], "O27": [9.86, 9.57, 10.72], "O35": [10.58, 11.42, 1.91], "O42": [1.01, 10.67, 5.99], "O43": [-0.93, 3.6, 2.04], "O44": [10.85, 1.19, 4.77], "O53": [8.22, -2.4, 1.57], "O56": [7.27, 0.83, 1.59], "O58": [0.44, 0.2, 8.34], "O68": [6.67, 9.39, 5.4], "Zr78": [0.9, 1.44, 10.11], "Zr81": [8.8, -0.41, 1.17], "Zr84": [1.39, 10.04, 1.9], "Zr90": [7.7, 8.5, 3.7], "Zr100": [7.4, 11.16, 6.45], "Zr103": [9.45, 10.51, 9.01], "Zr105": [1.48, 9.24, 7.38], "Pd108": [10.05, 10.54, 4.97]}}, {"charge": "−2", "unpaired_electrons": 0, "carriers": "on or beside the defect", "lowest_of_the_charges_tried_at_fermi_levels": "above 2.24 eV and below 3.49 eV", "formation_energy_in_r2scan_ev": 13.49, "correction_included_in_hse06_ev": 0.37, "bonds_of_the_added_Pd": "O at 1.95, O at 1.96, O at 1.99, O at 2.05 Å", "other_minima": [{"uncorrected_energy_over_this_in_hse06_ev": 0.45, "unpaired_electrons": 0}, {"uncorrected_energy_over_this_in_hse06_ev": 0.53, "unpaired_electrons": 2}], "unpaired_electrons_tried_in_either_method": [0, 2], "starts": {"HSE06": 3, "r²SCAN": 34}, "largest_force_ev_per_angstrom": 0.022, "relaxed_positions_of_atoms_that_moved_over_0.15_angstrom": {"O1": [3.23, 9.65, 2.92], "O5": [4.47, 7.04, 3.4], "O6": [3.04, 10.61, 7.87], "O7": [4.82, 0.62, 9.18], "O9": [7.06, 6.76, 7.82], "O10": [9.97, 0.97, 10.37], "O13": [9.53, 0.03, 7.01], "O14": [0.81, 9.6, 3.66], "O15": [7.86, 9.21, 8.27], "O16": [8.32, 7.5, 10.16], "O17": [1.82, 2.23, 8.36], "O20": [8.01, 10.68, 3.85], "O21": [5.19, 8.89, 8.96], "O24": [4.16, 2.72, 0.26], "O26": [9.49, 7.23, 3.08], "O27": [9.98, 9.63, 10.79], "O28": [7.1, 2.4, 10.05], "O29": [2.91, 8.93, 0.56], "O35": [10.4, 11.48, 2.19], "O36": [4.45, 11.33, 4.87], "O38": [1.73, 3.24, 3.55], "O41": [4.72, 7.12, 6.56], "O42": [0.93, 10.71, 6.02], "O43": [-1.02, 3.66, 2.08], "O44": [10.72, 1.66, 4.95], "O48": [7.59, 1.71, 6.97], "O49": [7.09, 4.12, 7.4], "O50": [3.45, 6.65, 0.85], "O51": [1.7, 7.17, 3.6], "O53": [8.22, -2.22, 1.56], "O55": [9.43, 8.9, 5.07], "O57": [3.08, 9.2, 5.75], "O58": [0.6, -0.01, 8.43], "O59": [2.26, 0.0, 10.79], "O61": [8.7, 4.81, 9.65], "O64": [5.55, 5.26, 9.55], "O65": [1.56, 2.39, 11.93], "O67": [10.98, 5.34, 8.03], "O68": [6.94, 9.04, 5.46], "O69": [6.03, 10.71, 7.02], "O70": [6.14, 7.62, 11.42], "O72": [1.31, 3.73, 6.26], "Zr74": [9.49, 6.81, 8.4], "Zr75": [8.19, 2.9, 8.5], "Zr77": [0.18, 2.1, 2.88], "Zr79": [1.68, 5.25, 3.03], "Zr80": [5.99, 0.06, 3.25], "Zr81": [8.82, -0.25, 0.98], "Zr84": [1.63, 10.07, 1.77], "Zr88": [5.48, 5.39, 7.42], "Zr89": [7.0, 5.78, -0.12], "Zr90": [7.72, 8.44, 3.69], "Zr92": [4.56, 0.59, 7.0], "Zr93": [3.64, 10.13, 9.76], "Zr95": [6.19, 8.49, 7.18], "Zr97": [3.23, 2.33, 2.15], "Zr100": [7.75, 11.15, 5.99], "Zr101": [2.48, 10.85, 4.65], "Zr103": [9.54, 10.37, 8.92], "Zr104": [3.22, 7.35, 5.04], "Zr105": [1.5, 9.28, 7.34], "Zr106": [6.81, 9.11, 10.17], "Pd108": [9.95, 10.27, 3.78]}}, {"charge": "−3", "unpaired_electrons": 1, "carriers": "on or beside the defect", "formation_energy_in_r2scan_ev": 16.31, "correction_included_in_hse06_ev": 0.68, "bonds_of_the_added_Pd": "O at 2.15, O at 2.18, O at 2.20, O at 2.48, Zr at 2.73 Å", "atoms_with_most_spin": [{"atom": "Pd108", "spin": 0.76}], "other_minima": [{"uncorrected_energy_over_this_in_hse06_ev": 0.1, "unpaired_electrons": 1}], "unpaired_electrons_tried_in_either_method": [1, 3], "starts": {"HSE06": 2, "r²SCAN": 21}, "largest_force_ev_per_angstrom": 0.04, "relaxed_positions_of_atoms_that_moved_over_0.15_angstrom": {"O6": [2.88, 10.67, 7.97], "O9": [6.47, 7.21, 7.75], "O10": [9.85, 0.92, 10.3], "O12": [7.07, 1.17, 4.74], "O13": [9.56, 0.22, 7.16], "O14": [0.56, 9.49, 3.62], "O15": [7.7, 9.72, 8.03], "O16": [8.33, 7.54, 9.94], "O17": [1.86, 2.15, 8.45], "O20": [8.15, 10.61, 3.31], "O21": [4.93, 9.05, 8.79], "O22": [7.67, 10.73, 10.31], "O23": [1.29, 7.81, 5.96], "O27": [9.97, 9.59, 10.85], "O28": [7.1, 2.47, 10.05], "O35": [10.56, 11.44, 1.92], "O42": [0.96, 10.73, 6.01], "O43": [-0.92, 3.62, 2.11], "O44": [10.75, 1.5, 4.91], "O53": [8.2, -2.44, 1.56], "O55": [9.19, 8.73, 5.04], "O56": [7.18, 0.82, 1.52], "O57": [3.43, 9.26, 5.86], "O58": [0.59, -0.03, 8.48], "O59": [2.15, -0.04, 10.86], "O68": [6.7, 9.37, 5.35], "O69": [5.58, 10.91, 7.01], "O70": [6.14, 7.63, 11.2], "Zr77": [0.24, 1.94, 2.81], "Zr78": [0.88, 1.41, 10.17], "Zr81": [8.78, -0.42, 1.18], "Zr90": [7.7, 8.48, 3.67], "Zr92": [4.28, 0.88, 7.34], "Zr95": [5.44, 8.75, 6.81], "Zr100": [7.58, 11.17, 6.44], "Zr102": [10.8, 7.63, 4.61], "Zr103": [9.47, 10.45, 9.03], "Zr105": [1.4, 9.33, 7.41], "Pd108": [9.73, 10.79, 4.8]}}, {"charge": "−4", "unpaired_electrons": 0, "carriers": "on or beside the defect", "lowest_of_the_charges_tried_at_fermi_levels": "above 3.49 eV", "formation_energy_in_r2scan_ev": 18.87, "correction_included_in_hse06_ev": 1.25, "bonds_of_the_added_Pd": "O at 2.07, O at 2.12, Zr at 2.69 Å", "unpaired_electrons_tried_in_either_method": [0, 2], "starts": {"HSE06": 1, "r²SCAN": 24}, "largest_force_ev_per_angstrom": 0.026, "relaxed_positions_of_atoms_that_moved_over_0.15_angstrom": {"O1": [3.32, 9.68, 2.91], "O6": [2.96, 10.6, 7.84], "O7": [4.8, 0.64, 9.15], "O9": [6.79, 6.92, 7.83], "O10": [9.83, 1.03, 10.26], "O12": [6.92, 1.07, 4.63], "O13": [9.54, 0.15, 7.09], "O14": [0.84, 9.62, 3.61], "O15": [7.74, 9.47, 8.06], "O16": [8.35, 7.57, 10.06], "O17": [1.81, 2.18, 8.45], "O18": [2.04, 0.69, 2.92], "O20": [9.07, 12.42, 2.8], "O21": [5.1, 8.91, 8.86], "O23": [1.17, 7.61, 5.95], "O24": [4.21, 2.74, 0.28], "O28": [7.09, 2.39, 10.05], "O29": [2.87, 8.95, 0.54], "O30": [9.3, 6.22, 6.59], "O35": [10.92, 11.34, 1.54], "O36": [4.33, 11.38, 4.86], "O37": [10.78, 5.41, 4.41], "O39": [4.56, 0.89, 1.93], "O41": [4.63, 7.1, 6.4], "O44": [10.9, 1.55, 4.96], "O48": [7.5, 1.71, 7.01], "O49": [7.05, 4.13, 7.34], "O51": [1.77, 7.14, 3.38], "O53": [8.4, -2.12, 1.72], "O55": [9.32, 8.86, 4.92], "O56": [6.98, 0.55, 1.56], "O57": [3.05, 9.17, 5.72], "O58": [0.59, -0.03, 8.52], "O59": [2.43, 0.08, 10.74], "O62": [4.94, 2.48, 6.42], "O65": [1.58, 2.51, 11.95], "O68": [6.85, 9.21, 5.34], "O69": [5.79, 10.72, 6.98], "Zr77": [0.13, 1.86, 2.79], "Zr78": [0.9, 1.42, 10.19], "Zr80": [5.79, 0.02, 3.25], "Zr81": [8.89, -0.12, 1.08], "Zr84": [1.59, 10.15, 1.71], "Zr90": [7.74, 8.38, 3.66], "Zr92": [4.41, 0.68, 7.04], "Zr93": [3.58, 10.15, 9.71], "Zr95": [5.97, 8.56, 7.02], "Zr97": [3.2, 2.38, 2.14], "Zr100": [7.67, 11.14, 6.23], "Zr101": [2.4, 10.84, 4.65], "Zr102": [10.94, 7.78, 4.45], "Zr103": [9.51, 10.41, 8.95], "Zr104": [3.19, 7.38, 4.85], "Zr105": [1.43, 9.23, 7.31], "Zr106": [6.75, 9.13, 10.0], "Pd108": [9.28, 10.76, 4.1]}}]}